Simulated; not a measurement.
{"material": "amorphous Hf₀.₇Y₀.₃O₁.₃₅N₀.₃₄ on GaN", "family": "amorphous insulators on GaN and silicon carbide", "design": {"channel": "GaN", "host": "Hf", "guest": "Y", "share": 0.3, "nitrogen": 0.2}, "what": "one periodic stack of amorphous Hf₀.₇Y₀.₃O₁.₃₅N₀.₃₄ and GaN(0001), with two interfaces", "formula": "Ga120Hf28Y12H18N136O59", "method": "Quenched from the melt with the learned potential PET-MAD, and partly relaxed in r²SCAN with the channel's inner planes held. The barriers use this stack's line-up, HSE06 edges for the channel, and dielectric-dependent PBE0 edges for the vibrating glass. The channel is two mirrored halves, whose backs are capped with hydrogen and face each other across a gap.", "check_against_measurements": {"summary": "Barriers for holes were compared with 18 photoemission values from three groups, mostly of simple oxides on GaN. A change of insulator within one group's values was 0.63 eV off, against 1.03 eV for predicting no change, but among the metal oxides alone it was hardly better than predicting no change. Barriers for electrons failed the same check (1.6 eV off, no better than no change), and oxynitrides, the interface's own dipole and the other properties are unchecked.", "properties": {"barrier for holes": {"bar": "missed, with an error in a change of 0.63 eV, where 0.5 was allowed and predicting no change gives 1.03", "least_change_taken_as_resolved": "0.65 eV"}}, "failed": {"barrier for electrons": "an error in a change of 1.63 eV, against a bar of 0.50 and 1.60 for predicting no change"}}, "known_limit": "Against 12 measured cases on GaN and SiC, ten of this method's conduction edges were within about 0.8 eV, as often high as low. MgO's was about 3 eV too low, and that of an oxide of Al and Ti 1.5 eV too high. So a change in the barrier for electrons between insulators was no better than predicting none.", "caveats": ["By our own rule, a cell is partly crystallised if its cations' strongest Bragg peak is over half a perfect crystal's. Glassy ones have 0.15 to 0.4 of it, and some lie between.", "The hybrid's gaps of these glasses can miss those of real films by about 2 eV either way. Silica's is 9.9 eV against a measured 8.9 (Afanas'ev and Stesmans, 2000), and MgO's barriers on GaN are 2.3 eV for holes and 0.1 for electrons, against a measured 1.2 and 2.8 (Supardan and colleagues, 2019)."], "against_photoemission": "This very pair wasn't compared. In the check's HfO₂ on GaN, the barrier for holes is 0.31 eV above the median of 2 series of measurements (whose values span 1.3 eV). Nitrogen moves the valence edge, and this design may miss by another amount.", "quench_ps": 13.8, "partly_crystallised": false, "strongest_bragg_peak_of_the_cations": 0.356, "barriers_ev": {"electrons": 0.996, "holes": 0.498}, "r2scan_gap_at_one_k_point_ev": 2.166, "largest_force_left_ev_angstrom": 0.027, "structure_from_learned_potential": {"lattice_angstrom": [[9.567, 5.524, 0.0], [-9.567, 5.524, 0.0], [0.0, 0.0, 45.148]], "sites_fractional": [["Ga", 0.9979, 0.4991, 0.6192], ["Ga", 0.1614, 0.8278, 0.6227], ["Ga", 0.999, 0.9954, 0.62], ["Ga", 0.1644, 0.3298, 0.6209], ["Ga", 0.3301, 0.6608, 0.623], ["Ga", 0.3314, 0.1636, 0.6209], ["Ga", 0.4941, 0.4923, 0.6213], ["Ga", 0.6667, 0.8295, 0.6223], ["Ga", 0.498, 0.9943, 0.6213], ["Ga", 0.661, 0.3262, 0.6243], ["Ga", 0.8294, 0.6589, 0.6189], ["Ga", 0.8311, 0.1625, 0.6197], ["N", 0.1671, 0.6663, 0.6075], ["N", 0.33, 0.9946, 0.6085], ["N", 0.1651, 0.1644, 0.6071], ["N", 0.3298, 0.4957, 0.607], ["N", 0.4984, 0.8277, 0.6076], ["N", 0.4974, 0.3284, 0.607], ["N", 0.6616, 0.661, 0.6071], ["N", 0.832, 0.9959, 0.607], ["N", 0.6636, 0.1617, 0.6074], ["N", 0.8268, 0.4902, 0.6067], ["N", 0.9973, 0.8278, 0.6067], ["N", 0.9985, 0.3306, 0.6069], ["Ga", 0.1678, 0.6674, 0.5642], ["Ga", 0.3331, 0.9991, 0.5644], ["Ga", 0.1668, 0.1669, 0.5637], ["Ga", 0.3331, 0.4999, 0.564], ["Ga", 0.5, 0.8324, 0.5644], ["Ga", 0.5002, 0.3329, 0.5641], ["Ga", 0.6655, 0.666, 0.5639], ["Ga", 0.8328, 0.999, 0.5638], ["Ga", 0.666, 0.1666, 0.5642], ["Ga", 0.8316, 0.4978, 0.5637], ["Ga", 0.0002, 0.8326, 0.5636], ["Ga", 0.0, 0.3329, 0.5636], ["N", 0.0, 0.5, 0.5498], ["N", 0.1667, 0.8333, 0.5498], ["N", 0.0, 0.0, 0.5498], ["N", 0.1667, 0.3333, 0.5498], ["N", 0.3333, 0.6667, 0.5498], ["N", 0.3333, 0.1667, 0.5498], ["N", 0.5, 0.5, 0.5498], ["N", 0.6667, 0.8333, 0.5498], ["N", 0.5, 0.0, 0.5498], ["N", 0.6667, 0.3333, 0.5498], ["N", 0.8333, 0.6667, 0.5498], ["N", 0.8333, 0.1667, 0.5498], ["Ga", 0.0, 0.5, 0.5064], ["Ga", 0.1667, 0.8333, 0.5064], ["Ga", 0.0, 0.0, 0.5064], ["Ga", 0.1667, 0.3333, 0.5064], ["Ga", 0.3333, 0.6667, 0.5064], ["Ga", 0.3333, 0.1667, 0.5064], ["Ga", 0.5, 0.5, 0.5064], ["Ga", 0.6667, 0.8333, 0.5064], ["Ga", 0.5, 0.0, 0.5064], ["Ga", 0.6667, 0.3333, 0.5064], ["Ga", 0.8333, 0.6667, 0.5064], ["Ga", 0.8333, 0.1667, 0.5064], ["N", 0.1667, 0.6667, 0.4922], ["N", 0.3333, 1.0, 0.4922], ["N", 0.1667, 0.1667, 0.4922], ["N", 0.3333, 0.5, 0.4922], ["N", 0.5, 0.8333, 0.4922], ["N", 0.5, 0.3333, 0.4922], ["N", 0.6667, 0.6667, 0.4922], ["N", 0.8333, 1.0, 0.4922], ["N", 0.6667, 0.1667, 0.4922], ["N", 0.8333, 0.5, 0.4922], ["N", 0.0, 0.8333, 0.4922], ["N", 1.0, 0.3333, 0.4922], ["Ga", 0.1667, 0.6667, 0.4489], ["Ga", 0.3333, 1.0, 0.4489], ["Ga", 0.1667, 0.1667, 0.4489], ["Ga", 0.3333, 0.5, 0.4489], ["Ga", 0.5, 0.8333, 0.4489], ["Ga", 0.5, 0.3333, 0.4489], ["Ga", 0.6667, 0.6667, 0.4489], ["Ga", 0.8333, 1.0, 0.4489], ["Ga", 0.6667, 0.1667, 0.4489], ["Ga", 0.8333, 0.5, 0.4489], ["Ga", 0.0, 0.8333, 0.4489], ["Ga", 1.0, 0.3333, 0.4489], ["N", 0.0, 0.5, 0.4347], ["N", 0.1667, 0.8333, 0.4347], ["N", 0.0, 0.0, 0.4347], ["N", 0.1667, 0.3333, 0.4347], ["N", 0.3333, 0.6667, 0.4347], ["N", 0.3333, 0.1667, 0.4347], ["N", 0.5, 0.5, 0.4347], ["N", 0.6667, 0.8333, 0.4347], ["N", 0.5, 0.0, 0.4347], ["N", 0.6667, 0.3333, 0.4347], ["N", 0.8333, 0.6667, 0.4347], ["N", 0.8333, 0.1667, 0.4347], ["Ga", 0.0, 0.5, 0.3914], ["Ga", 0.1667, 0.8333, 0.3914], ["Ga", 0.0, 0.0, 0.3914], ["Ga", 0.1667, 0.3333, 0.3914], ["Ga", 0.3333, 0.6667, 0.3914], ["Ga", 0.3333, 0.1667, 0.3914], ["Ga", 0.5, 0.5, 0.3914], ["Ga", 0.6667, 0.8333, 0.3914], ["Ga", 0.5, 0.0, 0.3914], ["Ga", 0.6667, 0.3333, 0.3914], ["Ga", 0.8333, 0.6667, 0.3914], ["Ga", 0.8333, 0.1667, 0.3914], ["N", 0.1667, 0.6667, 0.3772], ["N", 0.3333, 1.0, 0.3772], ["N", 0.1667, 0.1667, 0.3772], ["N", 0.3333, 0.5, 0.3772], ["N", 0.5, 0.8333, 0.3772], ["N", 0.5, 0.3333, 0.3772], ["N", 0.6667, 0.6667, 0.3772], ["N", 0.8333, 1.0, 0.3772], ["N", 0.6667, 0.1667, 0.3772], ["N", 0.8333, 0.5, 0.3772], ["N", 0.0, 0.8333, 0.3772], ["N", 1.0, 0.3333, 0.3772], ["H", 0.3333, 1.0, 0.3546], ["H", 0.1667, 0.1667, 0.3546], ["H", 0.3333, 0.5, 0.3546], ["H", 0.5, 0.8333, 0.3546], ["H", 0.6667, 0.6667, 0.3546], ["H", 0.6667, 0.1667, 0.3546], ["H", 0.8333, 0.5, 0.3546], ["H", 0.0, 0.8333, 0.3546], ["H", 1.0, 0.3333, 0.3546], ["Ga", 0.0, 0.4982, 0.0023], ["Ga", 0.1632, 0.8284, 0.0006], ["Ga", 0.0021, 0.9989, 0.9979], ["Ga", 0.1616, 0.3302, 0.001], ["Ga", 0.3344, 0.6699, 0.0037], ["Ga", 0.3307, 0.1669, 0.0018], ["Ga", 0.5012, 0.5014, 0.9981], ["Ga", 0.6632, 0.8347, 0.9978], ["Ga", 0.498, 0.0045, 0.9998], ["Ga", 0.6693, 0.3414, 0.9988], ["Ga", 0.836, 0.6749, 0.0002], ["Ga", 0.8269, 0.1639, 0.0013], ["N", 0.1652, 0.6636, 0.0163], ["N", 0.33, 0.9985, 0.014], ["N", 0.1633, 0.165, 0.0145], ["N", 0.3316, 0.4974, 0.0136], ["N", 0.5025, 0.8402, 0.0146], ["N", 0.5002, 0.3351, 0.0138], ["N", 0.666, 0.6709, 0.0137], ["N", 0.8333, 0.9979, 0.0122], ["N", 0.6646, 0.1722, 0.0141], ["N", 0.835, 0.5056, 0.0135], ["N", 0.0008, 0.837, 0.0149], ["N", 0.9951, 0.3286, 0.0153], ["Ga", 0.1663, 0.6666, 0.0586], ["Ga", 0.333, 0.9995, 0.0574], ["Ga", 0.1656, 0.1658, 0.0576], ["Ga", 0.3336, 0.499, 0.0573], ["Ga", 0.5016, 0.8352, 0.0577], ["Ga", 0.5008, 0.3342, 0.0572], ["Ga", 0.6665, 0.6675, 0.0569], ["Ga", 0.8336, 0.9988, 0.0566], ["Ga", 0.6663, 0.1678, 0.0574], ["Ga", 0.8333, 0.5009, 0.0573], ["Ga", 0.0001, 0.8342, 0.0576], ["Ga", 0.9997, 0.3326, 0.0581], ["N", 0.0, 0.5, 0.0717], ["N", 0.1667, 0.8333, 0.0717], ["N", 0.0, 0.0, 0.0717], ["N", 0.1667, 0.3333, 0.0717], ["N", 0.3333, 0.6667, 0.0717], ["N", 0.3333, 0.1667, 0.0717], ["N", 0.5, 0.5, 0.0717], ["N", 0.6667, 0.8333, 0.0717], ["N", 0.5, 0.0, 0.0717], ["N", 0.6667, 0.3333, 0.0717], ["N", 0.8333, 0.6667, 0.0717], ["N", 0.8333, 0.1667, 0.0717], ["Ga", 0.0, 0.5, 0.1151], ["Ga", 0.1667, 0.8333, 0.1151], ["Ga", 0.0, 0.0, 0.1151], ["Ga", 0.1667, 0.3333, 0.1151], ["Ga", 0.3333, 0.6667, 0.1151], ["Ga", 0.3333, 0.1667, 0.1151], ["Ga", 0.5, 0.5, 0.1151], ["Ga", 0.6667, 0.8333, 0.1151], ["Ga", 0.5, 0.0, 0.1151], ["Ga", 0.6667, 0.3333, 0.1151], ["Ga", 0.8333, 0.6667, 0.1151], ["Ga", 0.8333, 0.1667, 0.1151], ["N", 0.1667, 0.6667, 0.1292], ["N", 0.3333, 1.0, 0.1292], ["N", 0.1667, 0.1667, 0.1292], ["N", 0.3333, 0.5, 0.1292], ["N", 0.5, 0.8333, 0.1292], ["N", 0.5, 0.3333, 0.1292], ["N", 0.6667, 0.6667, 0.1292], ["N", 0.8333, 1.0, 0.1292], ["N", 0.6667, 0.1667, 0.1292], ["N", 0.8333, 0.5, 0.1292], ["N", 0.0, 0.8333, 0.1292], ["N", 1.0, 0.3333, 0.1292], ["Ga", 0.1667, 0.6667, 0.1726], ["Ga", 0.3333, 1.0, 0.1726], ["Ga", 0.1667, 0.1667, 0.1726], ["Ga", 0.3333, 0.5, 0.1726], ["Ga", 0.5, 0.8333, 0.1726], ["Ga", 0.5, 0.3333, 0.1726], ["Ga", 0.6667, 0.6667, 0.1726], ["Ga", 0.8333, 1.0, 0.1726], ["Ga", 0.6667, 0.1667, 0.1726], ["Ga", 0.8333, 0.5, 0.1726], ["Ga", 0.0, 0.8333, 0.1726], ["Ga", 1.0, 0.3333, 0.1726], ["N", 0.0, 0.5, 0.1868], ["N", 0.1667, 0.8333, 0.1868], ["N", 0.0, 0.0, 0.1868], ["N", 0.1667, 0.3333, 0.1868], ["N", 0.3333, 0.6667, 0.1868], ["N", 0.3333, 0.1667, 0.1868], ["N", 0.5, 0.5, 0.1868], ["N", 0.6667, 0.8333, 0.1868], ["N", 0.5, 0.0, 0.1868], ["N", 0.6667, 0.3333, 0.1868], ["N", 0.8333, 0.6667, 0.1868], ["N", 0.8333, 0.1667, 0.1868], ["Ga", 0.0, 0.5, 0.2301], ["Ga", 0.1667, 0.8333, 0.2301], ["Ga", 0.0, 0.0, 0.2301], ["Ga", 0.1667, 0.3333, 0.2301], ["Ga", 0.3333, 0.6667, 0.2301], ["Ga", 0.3333, 0.1667, 0.2301], ["Ga", 0.5, 0.5, 0.2301], ["Ga", 0.6667, 0.8333, 0.2301], ["Ga", 0.5, 0.0, 0.2301], ["Ga", 0.6667, 0.3333, 0.2301], ["Ga", 0.8333, 0.6667, 0.2301], ["Ga", 0.8333, 0.1667, 0.2301], ["N", 0.1667, 0.6667, 0.2443], ["N", 0.3333, 1.0, 0.2443], ["N", 0.1667, 0.1667, 0.2443], ["N", 0.3333, 0.5, 0.2443], ["N", 0.5, 0.8333, 0.2443], ["N", 0.5, 0.3333, 0.2443], ["N", 0.6667, 0.6667, 0.2443], ["N", 0.8333, 1.0, 0.2443], ["N", 0.6667, 0.1667, 0.2443], ["N", 0.8333, 0.5, 0.2443], ["N", 0.0, 0.8333, 0.2443], ["N", 1.0, 0.3333, 0.2443], ["H", 0.3333, 1.0, 0.2669], ["H", 0.1667, 0.1667, 0.2669], ["H", 0.3333, 0.5, 0.2669], ["H", 0.5, 0.8333, 0.2669], ["H", 0.6667, 0.6667, 0.2669], ["H", 0.6667, 0.1667, 0.2669], ["H", 0.8333, 0.5, 0.2669], ["H", 0.0, 0.8333, 0.2669], ["H", 1.0, 0.3333, 0.2669], ["O", 0.8902, 0.1184, 0.8178], ["O", 0.6406, 0.3889, 0.8985], ["O", 0.956, 0.2785, 0.7686], ["O", 0.1213, 0.2875, 0.96], ["O", 0.0987, 0.4645, 0.8062], ["Hf", 0.9072, 0.3136, 0.8153], ["O", 0.2408, 0.7115, 0.773], ["O", 0.8434, 0.1692, 0.6615], ["N", 0.5528, 0.3638, 0.7711], ["O", 0.4554, 0.2783, 0.8441], ["O", 0.6876, 0.953, 0.7183], ["O", 0.4159, 0.8417, 0.7232], ["Y", 0.1126, 0.2376, 0.7388], ["Hf", 0.507, 0.0086, 0.8126], ["N", 0.1718, 0.7617, 0.9036], ["Hf", 0.6283, 0.0022, 0.9303], ["Hf", 0.5679, 0.734, 0.8688], ["O", 0.6761, 0.2035, 0.7368], ["N", 0.1364, 0.7815, 0.9609], ["N", 0.4815, 0.474, 0.6639], ["Y", 0.0497, 0.5112, 0.7589], ["N", 0.3428, 0.2715, 0.8989], ["O", 0.6839, 0.6964, 0.7603], ["Hf", 0.7393, 0.409, 0.7438], ["N", 0.1117, 0.101, 0.8437], ["Y", 0.1829, 0.4313, 0.8773], ["Hf", 0.2944, 0.8794, 0.7477], ["N", 0.5281, 0.5277, 0.957], ["O", 0.0119, 0.9998, 0.6608], ["Hf", 0.3235, 0.4872, 0.6889], ["O", 0.9168, 0.6099, 0.7467], ["O", 0.4643, 0.8239, 0.8366], ["N", 0.5081, 0.8248, 0.9], ["O", 0.6702, 0.5771, 0.8383], ["O", 0.9162, 0.1768, 0.7126], ["Hf", 0.4772, 0.6554, 0.9352], ["O", 0.0134, 0.4689, 0.9615], ["O", 0.1513, 0.4467, 0.7177], ["O", 0.0118, 0.76, 0.8515], ["N", 0.3392, 0.6518, 0.6648], ["O", 0.8162, 0.6347, 0.6596], ["Y", 0.7373, 0.2666, 0.8782], ["Hf", 0.3391, 0.8276, 0.8765], ["Hf", 0.7804, 0.1016, 0.7539], ["O", 0.0006, 0.5054, 0.6603], ["O", 0.9121, 0.0197, 0.7612], ["Hf", 0.3724, 0.1861, 0.7594], ["O", 0.1997, 0.1777, 0.777], ["O", 0.0691, 0.2339, 0.9054], ["O", 0.9391, 0.8562, 0.8006], ["N", 0.6263, 0.2937, 0.6651], ["O", 0.998, 0.4519, 0.9053], ["O", 0.1385, 0.0041, 0.9037], ["Hf", 0.2705, 0.1089, 0.8658], ["O", 0.8043, 0.1523, 0.9597], ["Y", 0.9673, 0.6428, 0.6919], ["Y", 0.6527, 0.3881, 0.8166], ["Hf", 0.9951, 0.3521, 0.6847], ["N", 0.6204, 0.9792, 0.782], ["Y", 0.9286, 0.0944, 0.8682], ["O", 0.3588, 0.0916, 0.719], ["O", 0.1246, 0.8375, 0.7237], ["O", 0.8446, 0.7014, 0.9589], ["O", 0.3227, 0.1764, 0.9607], ["O", 0.3415, 0.6863, 0.9629], ["O", 0.5045, 0.9764, 0.663], ["O", 0.6775, 0.3738, 0.9571], ["N", 0.5952, 0.6191, 0.9003], ["Hf", 0.1772, 0.9978, 0.6887], ["Hf", 0.1679, 0.6369, 0.939], ["O", 0.5022, 0.647, 0.7123], ["Y", 0.6632, 0.1491, 0.6894], ["Hf", 0.8493, 0.7569, 0.8376], ["Hf", 0.8666, 0.9848, 0.6905], ["O", 0.4114, 0.5778, 0.7756], ["O", 0.5458, 0.0948, 0.9013], ["Hf", 0.032, 0.8245, 0.9316], ["O", 0.0287, 0.9926, 0.9558], ["N", 0.3493, 0.3446, 0.7236], ["Hf", 0.5147, 0.504, 0.7485], ["O", 0.8014, 0.1364, 0.9046], ["O", 0.2008, 0.633, 0.8574], ["Y", 0.9044, 0.8071, 0.7516], ["O", 0.0639, 0.0477, 0.7146], ["O", 0.9623, 0.3006, 0.8577], ["N", 0.3764, 0.0272, 0.7814], ["O", 0.7753, 0.8655, 0.8588], ["Hf", 0.4809, 0.3148, 0.6877], ["O", 0.3144, 0.1561, 0.6627], ["O", 0.2796, 0.5482, 0.9159], ["Hf", 0.0265, 0.0675, 0.8022], ["Hf", 0.4994, 0.4269, 0.8754], ["Y", 0.5468, 0.7886, 0.7552], ["Hf", 0.6994, 0.5489, 0.9332], ["Hf", 0.0051, 0.6089, 0.8762], ["O", 0.8963, 0.4222, 0.713], ["Hf", 0.6695, 0.6436, 0.6837], ["O", 0.6654, 0.1893, 0.8303], ["O", 0.1565, 0.3427, 0.6632], ["O", 0.8513, 0.4536, 0.8472], ["Y", 0.4961, 0.2122, 0.9327], ["O", 0.5118, 0.0394, 0.9588], ["O", 0.6308, 0.8437, 0.956], ["Hf", 0.1785, 0.169, 0.9326], ["O", 0.3998, 0.5394, 0.8539], ["O", 0.8234, 0.405, 0.786], ["N", 0.6812, 0.8313, 0.6648], ["O", 0.3481, 0.9824, 0.852], ["Hf", 0.4981, 0.8145, 0.6845], ["N", 0.6479, 0.4864, 0.7146], ["O", 0.8436, 0.7981, 0.7058], ["Hf", 0.9655, 0.2932, 0.9359], ["O", 0.8885, 0.6513, 0.9062], ["O", 0.1362, 0.8269, 0.6642], ["Y", 0.3097, 0.621, 0.8125]]}, "structure_after_r2scan": {"lattice_angstrom": [[9.567, 5.524, 0.0], [-9.567, 5.524, 0.0], [0.0, 0.0, 45.148]], "sites_fractional": [["Ga", 0.9993, 0.502, 0.6195], ["Ga", 0.1629, 0.8306, 0.6227], ["Ga", 0.0011, 0.9981, 0.6198], ["Ga", 0.166, 0.3328, 0.6211], ["Ga", 0.3322, 0.6633, 0.6228], ["Ga", 0.333, 0.166, 0.621], ["Ga", 0.4964, 0.4949, 0.6215], ["Ga", 0.6696, 0.833, 0.6222], ["Ga", 0.4996, 0.9966, 0.6208], ["Ga", 0.6634, 0.3287, 0.6246], ["Ga", 0.8311, 0.6613, 0.6186], ["Ga", 0.8333, 0.1654, 0.62], ["N", 0.1684, 0.6687, 0.6075], ["N", 0.3313, 0.9972, 0.6083], ["N", 0.1673, 0.1675, 0.6071], ["N", 0.3315, 0.4975, 0.607], ["N", 0.5005, 0.8302, 0.6074], ["N", 0.4994, 0.3303, 0.6072], ["N", 0.6635, 0.6636, 0.607], ["N", 0.8347, 0.9995, 0.6069], ["N", 0.6658, 0.1643, 0.6074], ["N", 0.8287, 0.4928, 0.6066], ["N", 0.9988, 0.8303, 0.6065], ["N", 0.0002, 0.3336, 0.6071], ["Ga", 0.1678, 0.6677, 0.5642], ["Ga", 0.333, 0.9994, 0.5644], ["Ga", 0.1673, 0.1675, 0.5638], ["Ga", 0.3334, 0.5001, 0.5641], ["Ga", 0.5001, 0.8326, 0.5643], ["Ga", 0.5006, 0.3333, 0.5643], ["Ga", 0.6655, 0.6663, 0.564], ["Ga", 0.833, 0.9996, 0.5638], ["Ga", 0.6664, 0.167, 0.5643], ["Ga", 0.8318, 0.4979, 0.5638], ["Ga", 0.0003, 0.8329, 0.5636], ["Ga", 0.0003, 0.3334, 0.5638], ["N", 0.0, 0.5, 0.5498], ["N", 0.1667, 0.8333, 0.5498], ["N", 0.0, 0.0, 0.5498], ["N", 0.1667, 0.3333, 0.5498], ["N", 0.3333, 0.6667, 0.5498], ["N", 0.3333, 0.1667, 0.5498], ["N", 0.5, 0.5, 0.5498], ["N", 0.6667, 0.8333, 0.5498], ["N", 0.5, 0.0, 0.5498], ["N", 0.6667, 0.3333, 0.5498], ["N", 0.8333, 0.6667, 0.5498], ["N", 0.8333, 0.1667, 0.5498], ["Ga", 0.0, 0.5, 0.5064], ["Ga", 0.1667, 0.8333, 0.5064], ["Ga", 0.0, 0.0, 0.5064], ["Ga", 0.1667, 0.3333, 0.5064], ["Ga", 0.3333, 0.6667, 0.5064], ["Ga", 0.3333, 0.1667, 0.5064], ["Ga", 0.5, 0.5, 0.5064], ["Ga", 0.6667, 0.8333, 0.5064], ["Ga", 0.5, 0.0, 0.5064], ["Ga", 0.6667, 0.3333, 0.5064], ["Ga", 0.8333, 0.6667, 0.5064], ["Ga", 0.8333, 0.1667, 0.5064], ["N", 0.1667, 0.6667, 0.4922], ["N", 0.3333, 1.0, 0.4922], ["N", 0.1667, 0.1667, 0.4922], ["N", 0.3333, 0.5, 0.4922], ["N", 0.5, 0.8333, 0.4922], ["N", 0.5, 0.3333, 0.4922], ["N", 0.6667, 0.6667, 0.4922], ["N", 0.8333, 1.0, 0.4922], ["N", 0.6667, 0.1667, 0.4922], ["N", 0.8333, 0.5, 0.4922], ["N", 0.0, 0.8333, 0.4922], ["N", 1.0, 0.3333, 0.4922], ["Ga", 0.1667, 0.6667, 0.4489], ["Ga", 0.3333, 1.0, 0.4489], ["Ga", 0.1667, 0.1667, 0.4489], ["Ga", 0.3333, 0.5, 0.4489], ["Ga", 0.5, 0.8333, 0.4489], ["Ga", 0.5, 0.3333, 0.4489], ["Ga", 0.6667, 0.6667, 0.4489], ["Ga", 0.8333, 1.0, 0.4489], ["Ga", 0.6667, 0.1667, 0.4489], ["Ga", 0.8333, 0.5, 0.4489], ["Ga", 0.0, 0.8333, 0.4489], ["Ga", 1.0, 0.3333, 0.4489], ["N", 0.0, 0.5, 0.4347], ["N", 0.1667, 0.8333, 0.4347], ["N", 0.0, 0.0, 0.4347], ["N", 0.1667, 0.3333, 0.4347], ["N", 0.3333, 0.6667, 0.4347], ["N", 0.3333, 0.1667, 0.4347], ["N", 0.5, 0.5, 0.4347], ["N", 0.6667, 0.8333, 0.4347], ["N", 0.5, 0.0, 0.4347], ["N", 0.6667, 0.3333, 0.4347], ["N", 0.8333, 0.6667, 0.4347], ["N", 0.8333, 0.1667, 0.4347], ["Ga", 0.0, 0.5, 0.3914], ["Ga", 0.1667, 0.8333, 0.3914], ["Ga", 0.0, 0.0, 0.3914], ["Ga", 0.1667, 0.3333, 0.3914], ["Ga", 0.3333, 0.6667, 0.3914], ["Ga", 0.3333, 0.1667, 0.3914], ["Ga", 0.5, 0.5, 0.3914], ["Ga", 0.6667, 0.8333, 0.3914], ["Ga", 0.5, 0.0, 0.3914], ["Ga", 0.6667, 0.3333, 0.3914], ["Ga", 0.8333, 0.6667, 0.3914], ["Ga", 0.8333, 0.1667, 0.3914], ["N", 0.1667, 0.6667, 0.3772], ["N", 0.3333, 1.0, 0.3772], ["N", 0.1667, 0.1667, 0.3772], ["N", 0.3333, 0.5, 0.3772], ["N", 0.5, 0.8333, 0.3772], ["N", 0.5, 0.3333, 0.3772], ["N", 0.6667, 0.6667, 0.3772], ["N", 0.8333, 1.0, 0.3772], ["N", 0.6667, 0.1667, 0.3772], ["N", 0.8333, 0.5, 0.3772], ["N", 0.0, 0.8333, 0.3772], ["N", 1.0, 0.3333, 0.3772], ["H", 0.3333, 1.0, 0.3546], ["H", 0.1667, 0.1667, 0.3546], ["H", 0.3333, 0.5, 0.3546], ["H", 0.5, 0.8333, 0.3546], ["H", 0.6667, 0.6667, 0.3546], ["H", 0.6667, 0.1667, 0.3546], ["H", 0.8333, 0.5, 0.3546], ["H", 0.0, 0.8333, 0.3546], ["H", 1.0, 0.3333, 0.3546], ["Ga", 0.0023, 0.4995, 0.0023], ["Ga", 0.1649, 0.8294, 0.0005], ["Ga", 0.0045, 0.0002, 0.9978], ["Ga", 0.1631, 0.3311, 0.0009], ["Ga", 0.3366, 0.6711, 0.0038], ["Ga", 0.333, 0.1686, 0.0018], ["Ga", 0.5039, 0.503, 0.9977], ["Ga", 0.6653, 0.8364, 0.9979], ["Ga", 0.5001, 0.0058, 0.9997], ["Ga", 0.6717, 0.3428, 0.9989], ["Ga", 0.8379, 0.6763, 0.0001], ["Ga", 0.8291, 0.1653, 0.0012], ["N", 0.1674, 0.6647, 0.0163], ["N", 0.3322, 0.0001, 0.014], ["N", 0.1653, 0.1663, 0.0146], ["N", 0.3335, 0.4984, 0.0136], ["N", 0.5047, 0.8417, 0.0146], ["N", 0.5026, 0.3366, 0.0139], ["N", 0.6682, 0.6726, 0.0137], ["N", 0.8356, 0.9995, 0.0123], ["N", 0.6668, 0.1734, 0.0142], ["N", 0.8374, 0.507, 0.0137], ["N", 0.0027, 0.8382, 0.0149], ["N", 0.9969, 0.3297, 0.0154], ["Ga", 0.1665, 0.6666, 0.0586], ["Ga", 0.3332, 0.9996, 0.0573], ["Ga", 0.1657, 0.1658, 0.0576], ["Ga", 0.3337, 0.499, 0.0572], ["Ga", 0.5019, 0.8355, 0.0577], ["Ga", 0.5009, 0.3345, 0.0571], ["Ga", 0.6667, 0.6678, 0.0568], ["Ga", 0.8339, 0.999, 0.0565], ["Ga", 0.6664, 0.168, 0.0573], ["Ga", 0.8334, 0.501, 0.0573], ["Ga", 0.0002, 0.8343, 0.0575], ["Ga", 0.9997, 0.3326, 0.0581], ["N", 0.0, 0.5, 0.0717], ["N", 0.1667, 0.8333, 0.0717], ["N", 0.0, 0.0, 0.0717], ["N", 0.1667, 0.3333, 0.0717], ["N", 0.3333, 0.6667, 0.0717], ["N", 0.3333, 0.1667, 0.0717], ["N", 0.5, 0.5, 0.0717], ["N", 0.6667, 0.8333, 0.0717], ["N", 0.5, 0.0, 0.0717], ["N", 0.6667, 0.3333, 0.0717], ["N", 0.8333, 0.6667, 0.0717], ["N", 0.8333, 0.1667, 0.0717], ["Ga", 0.0, 0.5, 0.1151], ["Ga", 0.1667, 0.8333, 0.1151], ["Ga", 0.0, 0.0, 0.1151], ["Ga", 0.1667, 0.3333, 0.1151], ["Ga", 0.3333, 0.6667, 0.1151], ["Ga", 0.3333, 0.1667, 0.1151], ["Ga", 0.5, 0.5, 0.1151], ["Ga", 0.6667, 0.8333, 0.1151], ["Ga", 0.5, 0.0, 0.1151], ["Ga", 0.6667, 0.3333, 0.1151], ["Ga", 0.8333, 0.6667, 0.1151], ["Ga", 0.8333, 0.1667, 0.1151], ["N", 0.1667, 0.6667, 0.1292], ["N", 0.3333, 1.0, 0.1292], ["N", 0.1667, 0.1667, 0.1292], ["N", 0.3333, 0.5, 0.1292], ["N", 0.5, 0.8333, 0.1292], ["N", 0.5, 0.3333, 0.1292], ["N", 0.6667, 0.6667, 0.1292], ["N", 0.8333, 1.0, 0.1292], ["N", 0.6667, 0.1667, 0.1292], ["N", 0.8333, 0.5, 0.1292], ["N", 0.0, 0.8333, 0.1292], ["N", 1.0, 0.3333, 0.1292], ["Ga", 0.1667, 0.6667, 0.1726], ["Ga", 0.3333, 1.0, 0.1726], ["Ga", 0.1667, 0.1667, 0.1726], ["Ga", 0.3333, 0.5, 0.1726], ["Ga", 0.5, 0.8333, 0.1726], ["Ga", 0.5, 0.3333, 0.1726], ["Ga", 0.6667, 0.6667, 0.1726], ["Ga", 0.8333, 1.0, 0.1726], ["Ga", 0.6667, 0.1667, 0.1726], ["Ga", 0.8333, 0.5, 0.1726], ["Ga", 0.0, 0.8333, 0.1726], ["Ga", 1.0, 0.3333, 0.1726], ["N", 0.0, 0.5, 0.1868], ["N", 0.1667, 0.8333, 0.1868], ["N", 0.0, 0.0, 0.1868], ["N", 0.1667, 0.3333, 0.1868], ["N", 0.3333, 0.6667, 0.1868], ["N", 0.3333, 0.1667, 0.1868], ["N", 0.5, 0.5, 0.1868], ["N", 0.6667, 0.8333, 0.1868], ["N", 0.5, 0.0, 0.1868], ["N", 0.6667, 0.3333, 0.1868], ["N", 0.8333, 0.6667, 0.1868], ["N", 0.8333, 0.1667, 0.1868], ["Ga", 0.0, 0.5, 0.2301], ["Ga", 0.1667, 0.8333, 0.2301], ["Ga", 0.0, 0.0, 0.2301], ["Ga", 0.1667, 0.3333, 0.2301], ["Ga", 0.3333, 0.6667, 0.2301], ["Ga", 0.3333, 0.1667, 0.2301], ["Ga", 0.5, 0.5, 0.2301], ["Ga", 0.6667, 0.8333, 0.2301], ["Ga", 0.5, 0.0, 0.2301], ["Ga", 0.6667, 0.3333, 0.2301], ["Ga", 0.8333, 0.6667, 0.2301], ["Ga", 0.8333, 0.1667, 0.2301], ["N", 0.1667, 0.6667, 0.2443], ["N", 0.3333, 1.0, 0.2443], ["N", 0.1667, 0.1667, 0.2443], ["N", 0.3333, 0.5, 0.2443], ["N", 0.5, 0.8333, 0.2443], ["N", 0.5, 0.3333, 0.2443], ["N", 0.6667, 0.6667, 0.2443], ["N", 0.8333, 1.0, 0.2443], ["N", 0.6667, 0.1667, 0.2443], ["N", 0.8333, 0.5, 0.2443], ["N", 0.0, 0.8333, 0.2443], ["N", 1.0, 0.3333, 0.2443], ["H", 0.3333, 1.0, 0.2669], ["H", 0.1667, 0.1667, 0.2669], ["H", 0.3333, 0.5, 0.2669], ["H", 0.5, 0.8333, 0.2669], ["H", 0.6667, 0.6667, 0.2669], ["H", 0.6667, 0.1667, 0.2669], ["H", 0.8333, 0.5, 0.2669], ["H", 0.0, 0.8333, 0.2669], ["H", 1.0, 0.3333, 0.2669], ["O", 0.9008, 0.1279, 0.8178], ["O", 0.6437, 0.3921, 0.8991], ["O", 0.9652, 0.2891, 0.7687], ["O", 0.1233, 0.2889, 0.9603], ["O", 0.1044, 0.4807, 0.8059], ["Hf", 0.9151, 0.3231, 0.8151], ["O", 0.2647, 0.7249, 0.7709], ["O", 0.8478, 0.1734, 0.6618], ["N", 0.5621, 0.3744, 0.771], ["O", 0.4617, 0.2824, 0.8447], ["O", 0.699, 0.9603, 0.7188], ["O", 0.4312, 0.8653, 0.7214], ["Y", 0.1199, 0.2455, 0.7393], ["Hf", 0.514, 0.0144, 0.8126], ["N", 0.1779, 0.7664, 0.9039], ["Hf", 0.6335, 0.0068, 0.9303], ["Hf", 0.5764, 0.7403, 0.8691], ["O", 0.6869, 0.2135, 0.7363], ["N", 0.1422, 0.7847, 0.9608], ["N", 0.4881, 0.4795, 0.664], ["Y", 0.0608, 0.5239, 0.7587], ["N", 0.3464, 0.2761, 0.8991], ["O", 0.6883, 0.7113, 0.7589], ["Hf", 0.7487, 0.4187, 0.744], ["N", 0.1178, 0.1077, 0.8442], ["Y", 0.1889, 0.4359, 0.8774], ["Hf", 0.3058, 0.8946, 0.7467], ["N", 0.5323, 0.5293, 0.9568], ["O", 0.0176, 0.007, 0.6604], ["Hf", 0.3284, 0.4922, 0.6888], ["O", 0.9232, 0.6207, 0.7482], ["O", 0.4716, 0.8289, 0.8368], ["N", 0.5138, 0.8285, 0.9003], ["O", 0.6789, 0.5858, 0.8381], ["O", 0.9243, 0.1865, 0.7127], ["Hf", 0.4821, 0.6593, 0.9353], ["O", 0.0195, 0.4719, 0.962], ["O", 0.1593, 0.4536, 0.7175], ["O", 0.0216, 0.7662, 0.8511], ["N", 0.3442, 0.6561, 0.6643], ["O", 0.8183, 0.6405, 0.6591], ["Y", 0.7418, 0.2723, 0.878], ["Hf", 0.3452, 0.8323, 0.8766], ["Hf", 0.7882, 0.1084, 0.7538], ["O", 0.0016, 0.5111, 0.6605], ["O", 0.9252, 0.0326, 0.7614], ["Hf", 0.3816, 0.1971, 0.7597], ["O", 0.2093, 0.1874, 0.7775], ["O", 0.0731, 0.2382, 0.9056], ["O", 0.9434, 0.8635, 0.8009], ["N", 0.6363, 0.3, 0.6658], ["O", 0.0028, 0.4574, 0.9056], ["O", 0.1447, 0.0091, 0.9039], ["Hf", 0.2756, 0.1122, 0.866], ["O", 0.8091, 0.1563, 0.9599], ["Y", 0.9687, 0.6514, 0.6923], ["Y", 0.6576, 0.3947, 0.8167], ["Hf", 0.0002, 0.3608, 0.6852], ["N", 0.6266, 0.9863, 0.7818], ["Y", 0.9343, 0.1017, 0.8679], ["O", 0.3636, 0.0976, 0.7195], ["O", 0.132, 0.8444, 0.7233], ["O", 0.8496, 0.704, 0.9591], ["O", 0.3265, 0.1805, 0.9608], ["O", 0.3457, 0.6874, 0.9632], ["O", 0.5078, 0.9804, 0.662], ["O", 0.6812, 0.3764, 0.9576], ["N", 0.6016, 0.6238, 0.9006], ["Hf", 0.1815, 0.004, 0.6886], ["Hf", 0.1733, 0.6395, 0.9391], ["O", 0.5049, 0.655, 0.7118], ["Y", 0.6644, 0.1491, 0.6894], ["Hf", 0.8582, 0.7639, 0.838], ["Hf", 0.8746, 0.995, 0.6905], ["O", 0.4179, 0.5814, 0.776], ["O", 0.5506, 0.0984, 0.9016], ["Hf", 0.0375, 0.8288, 0.9316], ["O", 0.0331, 0.9949, 0.9561], ["N", 0.3579, 0.3525, 0.7233], ["Hf", 0.5231, 0.5145, 0.7484], ["O", 0.8065, 0.1425, 0.9045], ["O", 0.2068, 0.6374, 0.8577], ["Y", 0.9086, 0.8166, 0.7516], ["O", 0.0698, 0.0567, 0.7142], ["O", 0.9709, 0.3101, 0.8575], ["N", 0.3849, 0.0379, 0.7815], ["O", 0.7839, 0.8711, 0.8598], ["Hf", 0.4893, 0.3224, 0.6876], ["O", 0.3217, 0.1615, 0.6628], ["O", 0.2844, 0.5511, 0.9162], ["Hf", 0.0349, 0.0746, 0.8024], ["Hf", 0.5031, 0.4312, 0.8756], ["Y", 0.5426, 0.794, 0.7547], ["Hf", 0.7051, 0.553, 0.9329], ["Hf", 0.0125, 0.6148, 0.876], ["O", 0.912, 0.4379, 0.7145], ["Hf", 0.6764, 0.6535, 0.6836], ["O", 0.6721, 0.1947, 0.8304], ["O", 0.1603, 0.3499, 0.6631], ["O", 0.856, 0.4596, 0.8475], ["Y", 0.5004, 0.2162, 0.933], ["O", 0.5156, 0.0421, 0.959], ["O", 0.6352, 0.8477, 0.9563], ["Hf", 0.183, 0.1731, 0.9324], ["O", 0.4063, 0.5441, 0.8543], ["O", 0.8283, 0.4106, 0.7862], ["N", 0.6872, 0.8394, 0.6646], ["O", 0.3529, 0.986, 0.8521], ["Hf", 0.502, 0.8192, 0.6836], ["N", 0.6582, 0.4971, 0.7143], ["O", 0.8544, 0.8055, 0.705], ["Hf", 0.9698, 0.2972, 0.9358], ["O", 0.8948, 0.6581, 0.9057], ["O", 0.1383, 0.833, 0.6638], ["Y", 0.3184, 0.6261, 0.8128]]}, "definitions": "The barrier for holes is the channel's valence edge less the insulator's, and that for electrons is the insulator's conduction edge less the channel's. By our own rule, the glass's valence edge passes over one filled level for every 20 anions, which in oxides usually puts it 0.2 to 0.7 eV under the highest, and with nitrogen can put it further. Its conduction edge passes over up to as many empty levels that are spread over fewer than ten atoms.", "run_times": ["r²SCAN and HSE06 on the channel's crystal (4 atoms): 11 s on 16 vCPUs (Intel Xeon).", "melt, quench and vibrations of the glass with PET-MAD, 6 runs (99 atoms): 637 to 1,018 s each on 4 vCPUs (Intel Xeon).", "r²SCAN relaxation of the glass in the DFT code, 6 runs (99 atoms): 242 to 584 s each on 16 vCPUs (Intel Xeon).", "levels of the glass in the DFT code, once with HSE06 and twice with dielectric-dependent PBE0, 6 runs (99 atoms): 622 to 1,097 s each on 16 vCPUs (Intel Xeon).", "melt and quench of the insulator on the channel with PET-MAD, 10 runs (283 atoms): 491 to 1,580 s each on 16 vCPUs (AMD EPYC, Intel Xeon).", "r²SCAN relaxation of the stack in the DFT code, 10 runs (373 atoms): 401 to 989 s each on 16 vCPUs (Intel Xeon)."]}